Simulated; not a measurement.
{"formula": "NaRaTaSe4", "space_group": "P2_1/m", "property": "relaxed structure and formation energy", "method": {"name": "r²SCAN+rVV10", "program": "dft", "known_error": "On compounds with a large volume per atom in our tests, it missed measured formation enthalpies by 0.06 eV per atom and volumes by 1.7% on average."}, "notes": ["DFT took every step of the relaxation. No distortion of lower symmetry was looked for, except any that an order of spins or orbitals brings, so the crystal may be unstable against one.", "The values with spin–orbit coupling rest on a further run, with no atom moved. All the others leave it out.", "The hull is built from a list of measured and predicted phases of these elements, in the same method. Most of those were relaxed by a learned potential and then loosely by DFT, which in a few left the potential's cell as it was.", "In our tests the cohesive energies of 22 transition metals missed by 0.4 eV per atom on average, and a compound carries its elements' errors in proportion.", "A label such as Se1 counts that element's sites, in the structure's order.", "The formation energy is relative to bcc Na, bcc Ra, bcc Ta and trigonal Se.", "Our list of phases has no other structure of this formula, so none was compared.", "Nearly all the compounds of Ra from which the hull is built are copies of like elements' compounds, so a missing competing phase is likelier than usual.", "Radium has no stable isotope, so this crystal is radioactive.", "The gap in r²SCAN+rVV10 is typically 20 to 30% too narrow, by our tests."], "caution": "Some of these results are doubtful; see the notes after them.", "structure": {"cell": {"a": 6.998, "b": 7.207, "c": 9.027, "beta": 107.86}, "sites": [["Na", "2e", 0.2324, 0.25, 0.0513], ["Ra", "2e", 0.2624, 0.25, 0.5684], ["Ta", "2e", 0.7844, 0.25, 0.1851], ["Se", "2e", 0.5868, 0.25, 0.9209], ["Se", "2e", 0.5945, 0.25, 0.3676], ["Se", "4f", 0.0097, 0.5085, 0.2392]], "relaxed_in": "r²SCAN+rVV10", "before_relaxation": {"source": "a guess, made by putting other elements into another crystal's structure, with its cell estimated from like compounds, by learned potentials and a fit to DFT's volumes", "space_group": "P2_1/m", "cell": {"a": 7.137, "b": 7.282, "c": 8.994, "beta": 107.72}, "sites": [["Na", "2e", 0.2398, 0.25, 0.0544], ["Ra", "2e", 0.2623, 0.25, 0.5667], ["Ta", "2e", 0.7893, 0.25, 0.1848], ["Se", "2e", 0.5933, 0.25, 0.9209], ["Se", "2e", 0.6069, 0.25, 0.3705], ["Se", "4f", 0.0073, 0.5076, 0.2382]]}}, "values": {"formation_energy_eV_per_atom": -1.399, "energy_above_hull_meV_per_atom": 11, "cohesive_energy_eV_per_atom": 4.54, "band_gap_eV": 2.14, "gap_is_direct": false, "least_direct_gap_eV": 2.2, "density_g_per_cm3": 5.72, "volume_Å3_per_atom": 30.95, "magnetic_order": "none", "formation_energy_with_spin_orbit_eV_per_atom": -1.398, "band_gap_with_spin_orbit_eV": 2.12, "least_direct_gap_with_spin_orbit_eV": 2.19, "dimensions_of_bonding": 3, "is_polar": false, "nearest_neighbours_Å": {"Ta–Se": 2.36, "Na–Se": 3.05, "Ra–Se": 3.29}, "neighbours": {"Na": "6 Se at 3.05 to 3.22 Å [NaSe₆ trigonal prism; 2 more Se at 3.80 Å]", "Ra": "8 Se at 3.29 to 3.74 Å [1 more Se at 4.46 Å]", "Ta": "4 Se (1 at 2.36, 2 at 2.39 and 1 at 2.41 Å) [TaSe₄ tetrahedron, angles 102 to 115°]", "Se1": "1 Ta at 2.36 Å, 1 Na at 3.05 Å and 1 Ra at 3.29 Å", "Se2": "1 Ta at 2.41 Å, 1 Na at 3.18 Å and 3 Ra (1 at 3.36 and 2 at 3.74 Å)", "Se3": "1 Ta at 2.39 Å, 2 Na at 3.17 and 3.22 Å and 2 Ra at 3.42 and 3.49 Å"}, "shortest_distances_of_other_pairs_Å": {"Na–Ta": 3.68}, "lowest_mixture_of_other_formulas": [{"formula": "Na3TaSe4", "space_group": "Fdd2", "share_of_atoms": 0.381, "formation_energy_eV_per_atom": -1.162, "structure_is_by_analogy": true}, {"formula": "Ra3Ta2Se9", "space_group": "P2_1/c", "share_of_atoms": 0.333, "formation_energy_eV_per_atom": -1.488, "structure_is_by_analogy": true}, {"formula": "RaTaSe3", "space_group": "P6_3/mmc", "share_of_atoms": 0.238, "formation_energy_eV_per_atom": -1.53, "structure_is_by_analogy": true}, {"formula": "RaSe", "space_group": "Fm-3m", "share_of_atoms": 0.048, "formation_energy_eV_per_atom": -2.251, "structure_is_by_analogy": true}], "energy_above_that_mixture_meV_per_atom": 11, "lower_form_from_a_second_start": {"space_group": "P2_1/m", "cell": {"a": 6.225, "b": 7.145, "c": 11.038, "beta": 119.2}, "sites": [["Na", "2e", 0.1817, 0.25, -0.0452], ["Ra", "2e", 0.386, 0.25, 0.6302], ["Ta", "2e", 0.8408, 0.25, 0.2198], ["Se", "2e", 0.7107, 0.25, 0.9759], ["Se", "2e", 0.5021, 0.25, 0.2618], ["Se", "4f", 0.0783, 0.5206, 0.3366]]}}, "notes_on_the_results": {"notes": ["Through its 6 Se, Na shares faces with 2 Ra, edges with 2 Na and 2 Ta, and corners with 6 Ra and 2 Ta. Through its 8 Se, Ra shares faces with 2 Na, edges with 4 Ra and 3 Ta, and corners with 6 Na, 2 Ra and 2 Ta. Through its 4 Se, Ta shares edges with 2 Na and 3 Ra, and corners with 2 Na and 2 Ra.", "Started from a learned potential's guess instead, DFT relaxes the crystal into another form, with space group P2_1/m and 30.61 Å³ per atom, which is 8 meV per atom lower, and which the energy above the hull doesn't count.", "Neighbours in that form: Na has 7 Se (5 at 2.98 to 3.25 and 2 at 3.65 Å) [distorted NaSe₇ pentagonal bipyramid]. Ra has 9 Se at 3.33 to 3.72 Å [1 more Se at 4.46 Å]. Ta has 4 Se (1 at 2.37, 2 at 2.39 and 1 at 2.40 Å) [TaSe₄ tetrahedron, angles 106 to 113°]. Se1 has 1 Ta at 2.40 Å, 4 Na (1 at 3.05, 1 at 3.19 and 2 at 3.65 Å) and 1 Ra at 3.33 Å. Se2 has 1 Ta at 2.37 Å, 1 Na at 2.98 Å and 2 Ra at 3.72 Å. Se3 has 1 Ta at 2.39 Å, 1 Na at 3.25 Å and 3 Ra (1 at 3.44, 1 at 3.49 and 1 at 3.57 Å). The shortest Na–Ta distance is 3.70 Å.", "The other values and the later notes are of the crystal, and not of that form.", "The relaxed crystal is itself among the listed phases, one built by analogy with a form of NaBaTaSe₄.", "No moments survive from a start with parallel spins.", "The band gap is indirect, from the zone-boundary point k = (0.5, 0, −0.5) to Γ. The least direct gap lies at Γ. Here k is in the reciprocal axes of the conventional cell."]}, "run_times": {"relaxation_and_ground_state": ["The learned potential PET-MAD, first guess at the structure, which DFT may not use (14 atoms): 21 s on 4 vCPUs (AMD EPYC).", "r²SCAN+rVV10 single point, 3 runs (14 atoms): from 51 s (18 k-points) to 2.7 min (24 k-points, spin-polarised) on 4 vCPUs (Intel Xeon), summing to 6.3 min.", "r²SCAN+rVV10 single point, 2 runs (14 atoms): 25 s (90 k-points) and 35 s (100 k-points) on 16 vCPUs (Intel Xeon).", "r²SCAN+rVV10 relaxation, 4 runs (14 atoms): from 28 s (24 k-points, 2 steps) to 4.6 min (24 k-points, 17 steps) on 16 vCPUs (Intel Xeon), summing to 7.4 min.", "r²SCAN+rVV10 single point with band energies, 2 runs (14 atoms, 24 k-points): 17 s (bands at 20 k-points) and 43 s (bands at 73 k-points) on 16 vCPUs (Intel Xeon).", "r²SCAN+rVV10+SOC single point with band energies (14 atoms, 18 k-points, bands at 14 k-points): 2.4 min on 16 vCPUs (Intel Xeon).", "Together these used 3.6 vCPU-hours."]}}